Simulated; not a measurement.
{"property": "core-level binding energies and their shifts (XPS)", "surface": "bare GaN(10-10)", "species": "TaCl5 (tantalum pentachloride), adsorbed whole. Its Ta is bonded to 2 N of the surface; 4 of its Cl are each bonded to 1 Ga of the surface.", "structure_from": "r²SCAN+rVV10 in our DFT code relaxed it, after a search with a learned potential. It's the lowest structure found in which the adsorbate stays whole, and its reactions, which may lead lower, weren't searched for. In that functional it lies at -4.32 eV from the clean slab and the free adsorbate.", "series": ["Core levels after adsorption of compounds of Ta on bare GaN(10-10), changing the ligands", "Core levels after adsorption of the compounds MCl5 on bare GaN(10-10), changing the central atom M", "Core levels after adsorption of TaCl5 on the bare nonpolar faces of hexagonal semiconductors, changing the compound"], "slab": "The slab was cut from the bulk crystal, with 4 bilayers and a bare, relaxed back. The lowest 2 are held. Here its cell has 48 Ga, 48 N, Ta and 5 Cl in all, on 0.99 nm², which makes 1.01 of the added species per nm².", "definition": "A binding energy is the energy that takes one electron out of that atom's core shell, with the other electrons relaxed and the nuclei held, as in the main line of an X-ray photoelectron spectrum (XPS). It counts from the clean face's vacuum level, with the substrate's own lines held where they are on the clean face, as spectra are aligned in practice. A measured spectrum counts from the sample's Fermi level, and so lies several eV lower, so it's the distances between the lines here, the substrate's included, that compare with one. A shift is this line less the other, so that a positive one is a higher binding energy. Its initial-state part is the change in the depth of the shell's Kohn–Sham level without a hole, and its final-state part is the rest, which is negative where the hole is better screened. Satellites, multiplets and vibrations are left out.", "method": "Plane-wave PAW DFT in VASP 6.6.1, in r²SCAN, HSE06 and PBEsol, all on that one structure, with a cutoff of 450 eV, real-space projectors, Gaussian smearing of 0.05 eV, the Γ point, and the Coulomb kernel cut off across the vacuum. The PAW files are Ga_d, N_GW, Ta_pv and Cl_GW. Each energy is the difference of two self-consistent total energies, with and without the hole (ΔSCF). The hole is spherical and has no spin, and the rest of the core is frozen. The runs have no spin. The electron leaves the slab. Our own classical correction turns the thin slab, with a hole in every cell, into a thick solid with one hole. It treats the hole as a charge in a layered dielectric (after Komsa and Pasquarello, Phys. Rev. Lett. 110, 095505, 2013), whose permittivity is the slab's own answer to a field in r²SCAN. With a hole the bands' fillings are held, with few or no empty bands, so VASP's warnings of too few bands and of their order are expected. The energy is minimised until a step gains under 3 meV, or for at most 16 steps (twice, if those still gain over 30), in PBEsol from the ground state's orbitals, and then in each other functional from the last one's. That aims at the state which grows out of the ground state, though where the hole pulls an empty level down, electrons can drift into it. Charges are Bader's, from critic2, and count the hole's own. They're only a rough guide to a shift, since a hole makes its atom's basin swell, and the border between two atoms of one element moves easily. So a species' gain of Bader electrons overstates what the hole draws from the slab, most of all where its atom is bonded to the surface. A bond here is a distance within about 0.4 Å of the sum of two covalent radii.", "scale": "The calculation gives only differences, so each functional is made to match one measured line of each element, which no shift depends on: Ta 4f7/2 at 21.6 eV from the Fermi level in tantalum (as given by the X-Ray Data Booklet), with HSE06 made to match r²SCAN on TaCl5 gas instead; Cl 2p3/2 at 207.39 eV in HCl gas (as given by Beach, 1985); Ga 2p3/2 at 1116.4 eV from the Fermi level in gallium (as given by the X-Ray Data Booklet), with HSE06 made to match r²SCAN on GaMe3 gas instead; N 1s at 405.52 eV in NH3 gas (as given by Jana and Herbert, 2023). ", "known_errors": "Our lab check was on OH, water and small molecules on oxides, half of them on TiO₂. r²SCAN missed 14 measured shifts between two lines of one element in one sample by 0.30 eV on average, or 11% of their mean size (HSE06 by 0.31 eV and PBEsol by 0.29 eV), and by 1.1 at most, and had the right sign in 14 of the 14 of 0.2 eV or more. It missed 4 distances between lines of unlike elements by 0.34 eV on average, or 0.16% (HSE06 by 0.26 eV and PBEsol by 0.53 eV), and by 0.5 at most. That met our own marks. It had no case like this one, with such a species on this sort of substrate, so these values' errors may be larger. A transition metal's own line in a compound is less sure: r²SCAN missed 6 measured shifts of Ti, Cr, Fe and Co between gases by 0.45 eV on average, or 18% (HSE06 by 0.30 eV). The scale of Ta and Ga is set in a metallic crystal, and carries over to other materials less well. On such scales r²SCAN's binding energies of gases were off from measurements by -0.1 to +0.1 eV for Sn, -1.2 to -0.3 eV for Ti, -1.1 to -0.3 eV for Cr, +0.3 to +0.4 eV for Fe and +0.2 to +0.9 eV for Co (at most 0.3%), and no other element was tested. A distance between such a line and another element's has that error too, and shifts between like compounds should be surer. On the molecules by which we chose the PAW files, r²SCAN's shifts differed on average from those of all-electron PySCF, whose whole core relaxes, by 0.19 eV for Ta (6%; 3 molecules; 0.07 eV in the final-state part alone), 0.09 eV for Cl (3%; 7 molecules; 0.03 eV in the final-state part alone), 0.04 eV for Ga (2%; 4 molecules; 0.29 eV in the final-state part alone) and 0.04 eV for N (1%; 8 molecules; 0.02 eV in the final-state part alone). In tests on a few insulators and semiconductors, a line moved by 0.03 eV on average and 0.16 at most with the holes twice as far apart, at the same coverage (21 holes, in PBEsol); by 0.03 eV on average and 0.10 at most with a thicker slab (9 holes, in PBEsol); by 0.01 eV on average and 0.08 at most with a finer k-mesh (15 holes, in PBEsol); by 0.03 eV on average and 0.13 at most with a cutoff of 600 eV and exact projectors (9 holes, in r²SCAN). Between our thin slabs of one compound, the distance of the substrate's own lines from each other varies by up to about 0.4 eV (0.7 in SrTiO₃). No shift of a surface species from a free molecule was checked against measurements, and such a one also has the error of the face's vacuum level. The lines are for this coverage, and include the field of the species in the other cells. In three PBEsol tests outside metals, a quarter of the coverage moved a line by 0.14 to 0.37 eV, or 14 to 27% of the species' change to the vacuum level. A line also depends on its structure: bonds 0.02 Å shorter moved one molecule's Hf 4f by 0.22 eV.", "doubts_on_the_structure": ["It counts as whole, but has 1 Ta–Cl bond stretched by over 18%, and so has gone part of the way to a reaction."], "substrate": {"about": "Its own lines are of a hole on one atom near the clean slab's middle, which is only 5 Å under its outermost atoms, moved by their initial-state shifts to the mean of that element's atoms there.", "binding_energy_eV": {"Ga 2p3/2": {"r²SCAN": 1121.56, "HSE06": 1121.52, "PBEsol": 1121.49}, "N 1s": {"r²SCAN": 401.79, "HSE06": 401.79, "PBEsol": 402.08}}, "electronic_permittivity_in_the_slab's_middle_in_r²SCAN": 5.9, "change_of_the_vacuum_level_from_the_clean_face's_in_r²SCAN_eV": 0.83}, "lines": [{"line": "Ta 4f7/2", "atom": "Ta1", "which_is": "Ta in TaCl5, bonded to 5 Cl, and to 2 N of the surface", "atoms_like_it_with_itself": 1, "bond_lengths_ang": {"Cl": [2.34, 2.59, 2.59, 2.69, 2.69], "surface N": [2.05, 2.05]}, "height_over_the_clean_face's_outermost_heavy_atom_ang": 1.6, "doubt": "Its energy was slow to settle, probably as electrons drifted into a level that the hole pulls down. So every functional's value may include some or all of that transfer, and a measured line may be split, or lie higher. ", "binding_energy_eV": {"r²SCAN": 31.37, "HSE06": 31.38, "PBEsol": 30.86}, "shifts": [{"from": "free TaCl5's Ta bonded to 5 Cl", "eV": {"r²SCAN": -2.48, "HSE06": -2.47, "PBEsol": -2.39}, "initial-state_part_in_r²SCAN_eV": -0.5, "final-state_part_in_r²SCAN_eV": -1.98}], "in_r²SCAN": {"bader_charge_without_and_with_the_hole_e": [2.48, 2.13], "species'_gain_of_bader_electrons_with_the_hole": 0.72, "correction_for_the_hole's_images_already_included_eV": 3.35}}, {"line": "Cl 2p3/2", "atom": "Cl2", "which_is": "Cl in TaCl5, bonded to Ta, and to Ga of the surface", "atoms_like_it_with_itself": 4, "bond_lengths_ang": {"Ta": [2.59], "surface Ga": [2.34]}, "height_over_the_clean_face's_outermost_heavy_atom_ang": 2.0, "binding_energy_eV": {"r²SCAN": 204.06, "HSE06": 204.04, "PBEsol": 204.11}, "shifts": [{"from": "free TaCl5's Cl bonded to Ta (the mean of 5 such atoms, at 205.97 eV in r²SCAN, which lie from 205.54 to 206.26)", "eV": {"r²SCAN": -1.9, "HSE06": -1.96, "PBEsol": -1.86}, "initial-state_part_in_r²SCAN_eV": -0.46, "final-state_part_in_r²SCAN_eV": -1.44}], "in_r²SCAN": {"bader_charge_without_and_with_the_hole_e": [-0.58, 0.04], "species'_gain_of_bader_electrons_with_the_hole": 0.28, "range_of_the_like_atoms'_initial-state_shifts_from_this_one_eV": [0.0, 0.07], "correction_for_the_hole's_images_already_included_eV": 3.43}}, {"line": "Cl 2p3/2", "atom": "Cl3", "which_is": "Cl in TaCl5, bonded to Ta", "atoms_like_it_with_itself": 1, "bond_lengths_ang": {"Ta": [2.34]}, "height_over_the_clean_face's_outermost_heavy_atom_ang": 3.9, "binding_energy_eV": {"r²SCAN": 203.29, "HSE06": 203.29, "PBEsol": 203.4}, "shifts": [{"from": "free TaCl5's Cl bonded to Ta (the mean of 5 such atoms, at 205.97 eV in r²SCAN, which lie from 205.54 to 206.26)", "eV": {"r²SCAN": -2.68, "HSE06": -2.72, "PBEsol": -2.57}, "initial-state_part_in_r²SCAN_eV": -1.25, "final-state_part_in_r²SCAN_eV": -1.43}], "in_r²SCAN": {"bader_charge_without_and_with_the_hole_e": [-0.52, 0.1], "species'_gain_of_bader_electrons_with_the_hole": 0.41, "correction_for_the_hole's_images_already_included_eV": 3.69}}, {"line": "Ga 2p3/2", "atom": "Ga4", "which_is": "surface Ga bonded to 3 N, and to Cl of the species", "atoms_like_it_with_itself": 2, "bond_lengths_ang": {"N": [1.84, 1.94, 1.95], "species Cl": [2.34]}, "height_over_the_clean_face's_outermost_heavy_atom_ang": -0.1, "binding_energy_eV": {"r²SCAN": 1121.84, "HSE06": 1121.82, "PBEsol": 1121.73}, "shifts": [{"from": "the substrate's own line", "eV": {"r²SCAN": 0.27, "HSE06": 0.31, "PBEsol": 0.24}, "initial-state_part_in_r²SCAN_eV": 0.19, "final-state_part_in_r²SCAN_eV": 0.08}], "in_r²SCAN": {"bader_charge_without_and_with_the_hole_e": [1.59, 1.89], "correction_for_the_hole's_images_already_included_eV": 3.24}}, {"line": "Ga 2p3/2", "atom": "Ga5", "which_is": "surface Ga bonded to 3 N, and to Cl of the species", "atoms_like_it_with_itself": 2, "bond_lengths_ang": {"N": [1.89, 1.9, 1.99], "species Cl": [2.25]}, "height_over_the_clean_face's_outermost_heavy_atom_ang": -0.1, "binding_energy_eV": {"r²SCAN": 1122.5, "HSE06": 1122.51, "PBEsol": 1122.36}, "shifts": [{"from": "the substrate's own line", "eV": {"r²SCAN": 0.94, "HSE06": 0.99, "PBEsol": 0.87}, "initial-state_part_in_r²SCAN_eV": 0.89, "final-state_part_in_r²SCAN_eV": 0.05}], "in_r²SCAN": {"bader_charge_without_and_with_the_hole_e": [1.6, 1.9], "correction_for_the_hole's_images_already_included_eV": 3.27}}, {"line": "N 1s", "atom": "N6", "which_is": "surface N bonded to 3 Ga, and to Ta of the species", "atoms_like_it_with_itself": 2, "bond_lengths_ang": {"Ga": [1.96, 1.99, 2.04], "species Ta": [2.05]}, "height_over_the_clean_face's_outermost_heavy_atom_ang": 0.1, "binding_energy_eV": {"r²SCAN": 402.04, "HSE06": 402.11, "PBEsol": 402.29}, "shifts": [{"from": "the substrate's own line", "eV": {"r²SCAN": 0.25, "HSE06": 0.32, "PBEsol": 0.21}, "initial-state_part_in_r²SCAN_eV": 0.37, "final-state_part_in_r²SCAN_eV": -0.12}], "in_r²SCAN": {"bader_charge_without_and_with_the_hole_e": [-1.54, -1.32], "correction_for_the_hole's_images_already_included_eV": 3.31}}], "agreement_of_the_functionals": {"shifts_whose_sign_they_agree_on": 6, "shifts_whose_sign_they_disagree_on": 0, "their_mean_span": "0.10 eV, or 7% of the shifts' mean size"}, "clean_face's_top_atoms'_binding_energies_in_r²SCAN_eV": ["N bonded to 3 Ga, 0.0 Å deep: 400.98", "Ga bonded to 3 N, 0.3 Å deep: 1122.21", "Ga bonded to 4 N, 0.8 Å deep: 1121.22", "N bonded to 4 Ga, 0.9 Å deep: 402.21"], "structure": {"about": "In Å, with z along the outward normal. The atoms with lines are numbered, and the rest of the species and the slab's nearest atoms follow.", "cell_ang": [[10.845, 0.0, 0.0], [-4.937, 9.095, 0.0], [0.0, 0.0, 24.0]], "atoms": ["Ta1 0.00 0.00 0.00", "Cl2 -2.34 1.03 0.43", "Cl3 -0.02 0.04 2.34", "Ga4 -0.13 3.54 -1.61", "Ga5 2.41 -1.12 -1.64", "N6 1.30 0.52 -1.50", "Cl 2.38 -1.09 0.61", "Cl -0.38 -2.59 0.61", "Cl 0.41 2.52 0.43", "N -0.99 5.16 -1.58", "N 4.11 -0.91 -2.44", "N 1.33 -2.45 -2.47", "N 1.63 3.61 -2.43", "N -1.17 2.16 -2.50", "Ga -0.27 0.50 -2.68", "Ga 2.55 1.91 -2.32", "N -1.15 -0.80 -1.50", "Ga -0.37 -2.63 -1.64", "Ga -2.90 2.04 -1.61", "Ga -2.67 4.92 -2.37", "Ga 0.12 6.45 -2.35", "Ga 1.03 -1.89 -4.32", "Ga 3.79 -0.34 -4.32", "Ga 1.31 4.21 -4.31", "Ga -1.49 2.75 -4.33", "Ga -3.25 -4.02 -1.79", "N 0.09 -0.17 -4.39", "Ga 5.14 0.54 -1.79", "N 2.83 1.36 -4.24", "N 6.93 0.59 -2.43", "N 4.25 2.10 -1.55", "N -1.47 -3.94 -2.44", "Ga 7.85 -1.10 -2.32"]}, "run_times": ["the ground state of a slab in VASP, in PBEsol and then r²SCAN and then HSE06, with its answer to a field (102 atoms): 1,610 s on 16 vCPUs (Intel Xeon).", "a core hole of a slab in VASP, in PBEsol and then r²SCAN and then HSE06, 6 runs (102 atoms): 908 to 1,463 s each on 16 vCPUs (AMD EPYC, Intel Xeon)."]}